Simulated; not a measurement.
{"formula": "KCuS", "space_group": "Pnma", "property": "point defect", "of": {"defect": "K vacancy"}, "method": {"name": "r²SCAN+rVV10 supercell at one k-point, searched from several starting structures in PBEsol, corrected for its size, and set against HSE06's band edges", "program": "VASP 6.6.1, with our DFT code for the band edges and the permittivity, and pydefect 0.10.1 for the correction"}, "notes": ["Charges from +1 to −1 were calculated, in a supercell of 48 atoms whose images lie 12.1 Å apart. There, at one mean-value k-point, away from Γ, VASP relaxed five defect structures with PBEsol, and then, with r²SCAN+rVV10, the best at each charge that the defect held. A relaxation stops, often at its first step in the second functional, once it is predicted to gain under 4 meV more in the first or 8 meV in the second, and that gain is counted. One that runs out of steps may have up to 50 meV left. The size correction (after Kumagai and Oba) uses a static permittivity of 5.1 to 6.7 by axis.", "The remaining notes are on the crystal's structure and ground state.", "A real form can lie above another if it is made at high pressure or temperature. DFT can also misrank two forms, as r²SCAN puts rutile above anatase, and hcp Co above bcc.", "r²SCAN+rVV10 puts Cu's and Ag's filled d levels too high, so such a compound's gap is typically 0.6 to 1.1 eV too narrow, and can close."], "caution": "Some of these results are doubtful; see the notes after them.", "values": {"host_band_gap_eV": 2.94, "stable_charges": [0, -1], "further_charges_may_be_stable": true, "transition_levels": [{"charges": "0/-1", "above_valence_band_eV": 0.97, "below_conduction_band_eV": 1.97}], "formation_energy_with_fermi_level_at_valence_band_top_eV": {"0": 1.74, "-1": 2.71}, "formation_energy_with_fermi_level_in_mid_gap_eV": 1.24, "growth_for_these_energies": {"favours_the_defect": "most", "chemical_potentials_from_elements_at_0_K_eV": {"K": -1.33}, "in_equilibrium_with": ["the phases into which the crystal would decompose, in its place", "elemental Cu", "solid K₃Cu₄S₄ from the Materials Project", "solid K₃CuS₂ (structure by analogy)"]}, "unpaired_electrons": {"0": 1, "-1": 0}}, "structure": {"cell": {"a": 10.629, "b": 5.224, "c": 6.179}, "sites": [["K", "4c", 0.1556, 0.25, 0.4791], ["Cu", "4a", 0, 0, 0], ["S", "4c", 0.4114, 0.25, 0.7278]], "relaxed_in": "r²SCAN+rVV10", "starting_structure": "a calculated one from the Materials Project"}, "ground_state": {"method": "r²SCAN+rVV10", "program": "our DFT code", "energy_above_hull_meV_per_atom": 24, "magnetic_order": "none"}, "notes_on_the_results": {"notes": ["Aligned by the mean electrostatic potential, HSE06's valence-band top lies 0.70 eV below r²SCAN+rVV10's, and its conduction-band bottom 0.34 eV above r²SCAN+rVV10's, whose gap is 1.90 eV with the supercell's settings. Unless it is said below, a deep level stays put while those edges move, so its depth changes by that edge's shift.", "It isn't clear whether one of its orbitals shifts with a band edge from r²SCAN to HSE06, which leaves its donor level (between 2.54 and 2.94 eV below the conduction-band bottom) unsettled.", "At a charge of −1, its 4 nearest S (at first 3.12 to 3.16 Å away) move about 0.1 Å outwards, and its 2 nearest Cu (at first 3.63 Å away) move about 0.05 Å outwards. At a charge of 0, with one unpaired electron, its 4 nearest S (at first 3.12 to 3.16 Å away) move about 0.1 Å outwards, and its 2 nearest Cu (at first 3.63 Å away) move about 0.05 Å outwards.", "These energies put the crystal 24 meV per atom above its competing phases of other formulas, which is within the functional's error, so it is taken as level with them, which narrows the chemical potentials' range or fixes them.", "The following capture's numbers are only for information, and aren't settled, since its level may in truth be shallow. At a charge of 0 the defect can capture an electron from the conduction-band bottom, which frees 1.97 eV. The atoms then move, by 0.4 amu^½ Å in mass-weighted distance, and give 0.13 eV to phonons, so the emission peaks at 1.84 eV. Of that relaxation, 0.12 eV is the correction for the cell's size, mostly for the ions' polarisation beyond it. The motion and its forces are only those within the cell. They relax too little within the cell for the phonons' energy to be told from noise, but by a classical estimate the band is 0.19 eV wide at half its height at 300 K. The two states' parabolas cross 6.5 eV up, which is the classical barrier to capture without light. Any error in HSE06's gap passes into these energies.", "These numbers aren't settled, and are only for information. With the Fermi level at the valence-band top, the formation energy came out at 2.74 eV at a charge of +1.", "With the Fermi level less than 0.23 eV below the conduction-band bottom its energy is below zero, so it would form until it had pushed the Fermi level back.", "The depth of the level (0/−1) is nearly all the valence-band top's move to HSE06's and the size correction, so it may in truth be shallow. HSE06 often makes so wide a gap too narrow, by a few tenths of an eV or, in the widest, by over 2 eV, so levels may lie further from one edge or both than is given, and one just inside the true gap may be missed. The edges' error also passes into the formation energies of charged states, and of those with a shallow or localised carrier.", "The remaining notes are on the crystal's structure and ground state.", "Another structure of this formula, one from Alexandria in space group Cmcm, lies 12 meV per atom below the crystal."], "on_the_method": {"known_error": "This sort of defect wasn't checked systematically, but donors' levels deeper than 0.1 eV were 0.4 eV from measured ones on average, and anion vacancies' 0.6 eV; formation energies were 0.5 eV off for Schottky and Frenkel pairs, nearly all in halides, and a like calculation of neutral oxygen vacancies was 0.8 eV off."}}, "run_times": {"this_property": ["Our DFT code, r²SCAN single point, 2 runs (12 atoms): 11 s (36 k-points) and 14 s (108 k-points) on 4 vCPUs (AMD EPYC).", "Our DFT code, r²SCAN single point with band energies (12 atoms, 36 k-points, bands at 67 k-points): 7 s on 16 vCPUs (AMD EPYC).", "Our DFT code, r²SCAN single point with band energies (12 atoms, 36 k-points, bands at 15 k-points): 12 s on 4 vCPUs (AMD EPYC).", "Our DFT code, HSE06 single point with band energies (12 atoms, 32 k-points, bands at 1 k-point): 89 s on 16 vCPUs (AMD EPYC).", "Our DFT code, r²SCAN single point with band energies (12 atoms, 64 k-points, bands at 4 k-points): 13 s on 4 vCPUs (AMD EPYC).", "Our DFT code, r²SCAN DFPT Γ-point phonons, permittivity and Born charges with their ground state (12 atoms, 48 k-points, further k-points of its own for the field's response): 76 s on 16 vCPUs (AMD EPYC).", "pydefect, finite-size charge corrections, 7 runs: 2 to 3 s each on 4 vCPUs, summing to 15 s.", "Its runs, timed or not, include those on the perfect crystal, and any on an element, but not those behind its hull of competing phases."]}}